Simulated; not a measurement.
{"formula": "Sr2GaPaO6", "space_group": "P2_1/c", "property": "effective masses", "method": {"name": "r²SCAN without spin–orbit coupling or phonons, as the bare bands' conductivity masses, averaged over each edge's carriers at 300 K", "program": "The DFT code and BoltzTraP2 26.3.1"}, "notes": ["A carrier's mass is the harmonic mean over directions.", "The distance to the next band is the least at one k-point, among the states within 0.1 eV of the edge.", "A density-of-states mass gives the effective density of states at 300 K, and can lie under the conductivity mass where a band isn't parabolic.", "Values are capped at 50 mₑ. A heavier mass is only rough, and the interpolation's noise can make it far too light.", "In reality an actinide's 5f bands are much changed by spin–orbit coupling and by correlation, which are left out, so the figures for any edge that is made of them are only a rough guide.", "Coordinates of k are in the reciprocal axes of the conventional cell.", "The remaining notes are on the crystal's structure and ground state.", "Few compounds of Pa have been made, so a missing competing phase is likelier than usual.", "Where empty 5f levels set the gap, that in r²SCAN can be far narrower than a hybrid functional's, and we haven't tested it against measurement.", "With spin–orbit coupling a gap in r²SCAN is usually too narrow, so it needn't be nearer the real one than the gap without."], "caution": "Some of these results are doubtful; see the notes after them.", "values": {"electron_mass_mₑ": "over 50", "electron_masses_by_direction_mₑ": {"at 17° from c": "over 50", "along b": "over 50", "at 17° from the normal to the bc plane": "over 50"}, "electron_density_of_states_mass_mₑ": 29, "effective_density_of_conduction_states_at_300_K_per_cm3": 4e+21, "conduction_bottom_at": "zone-boundary point k = (0.5, 0, 0)", "distance_to_the_next_conduction_band_eV": 0.0, "hole_mass_mₑ": 1.6, "hole_masses_by_direction_mₑ": {"at 16° from c": 1.4, "along b": 1.5, "at 16° from the normal to the bc plane": 2.3}, "hole_density_of_states_mass_mₑ": 4.0, "effective_density_of_valence_states_at_300_K_per_cm3": 2e+20, "valence_top_at": "zone-boundary point k = (0.5, 0, 0)", "distance_to_the_next_valence_band_eV": 0.0}, "structure": {"cell": {"a": 5.791, "b": 5.804, "c": 9.999, "beta": 125.03}, "sites": [["Sr", "4e", 0.2414, 0.0278, 0.7484], ["Ga", "2a", 0, 0, 0], ["Pa", "2d", 0.5, 0, 0.5], ["O", "4e", 0.1713, 0.227, 0.4639], ["O", "4e", 0.2346, 0.7094, 0.4634], ["O", "4e", 0.3091, 0.0141, 0.2401]], "relaxed_in": "r²SCAN", "starting_structure": "a calculated one from the Alexandria database"}, "ground_state": {"method": "r²SCAN", "program": "dft", "energy_above_hull_meV_per_atom": 35, "magnetic_order": "none"}, "notes_on_the_results": {"notes": ["Electrons, whose edge lies at the zone-boundary point k = (0.5, 0, 0): 66 mₑ at 17° from c, 170 along b and 250 at 17° from the normal to the bc plane, with a harmonic mean of 120. Their density-of-states mass, with all bands and valleys, is 29.4 mₑ. At the edge's own wavevector, the next band lies 0.04 eV higher. Among the states within 0.1 eV of the edge, that vertical distance falls to zero."], "on_the_method": {"known_error": "We have no test on bands as narrow as its electrons', whose masses depend strongly on the functional, and whose real carriers often hop as small polarons."}}, "run_times": {"this_property": ["r²SCAN single point with band energies, 6 runs (20 atoms, 36 k-points): from 9 s (bands at 288 k-points) to 41 s (bands at 320 k-points) on 16 vCPUs, summing to 2.5 min.", "BoltzTraP2, band interpolation and Boltzmann transport (20 atoms, 6 bands, 734 irreducible k-points): 27 s on 4 vCPUs (Intel Xeon).", "Together these used 42 vCPU-minutes."]}}